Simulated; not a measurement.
{"formula": "CuCoAlO4", "space_group": "P4_122", "property": "magnetic ground state among collinear orders", "method": {"name": "r²SCAN+U (U = 2.3 eV on Co)", "program": "dft", "known_error": "On oxides and halides with a U in our tests, it told rightly whether a magnet has a net moment or is an antiferromagnet in 158 of 184, missed measured ordered moments by 0.3 μB on average, and gave an order to 10 of 11 that really have none. Its competing phases and elements may have used any of our builds. Put on one zero, their energies agreed within 0.13 meV per atom in nine of ten, but about one magnetic run in fifty ended in another state."}, "notes": ["The moments are spins alone, and a site's is that within a sphere whose radius is about 0.4 of its atom's shortest bond.", "A label such as O1 counts that element's sites, in the structure's order.", "r²SCAN binds monovalent Cu in oxides too weakly against divalent Cu and the metal, by about 0.1 eV for each Cu atom in our test against measurement. So it makes Cu₂O unstable against CuO and Cu, though the real one is stable."], "caution": "Some of these results are doubtful; see the notes after them.", "structure": {"cell": {"a": 5.793, "c": 8.165}, "sites": [["Cu", "4a", 0, 0.2549, 0], ["Co", "4c", 0.2485, 0.2485, 0.375], ["Al", "4b", 0.5, 0.2547, 0], ["O", "8d", 0.0305, 0.2602, 0.7571], ["O", "8d", 0.2606, 0.4799, 0.983]], "relaxed_in": "r²SCAN+U (U = 2.3 eV on Co)", "starting_structure": "a calculated one from the Open Quantum Materials Database"}, "values": {"magnetic_order": "antiferromagnetic", "kind_of_order_is_decided_in_this_method": false, "net_moment_μB_per_formula_unit": 0.0, "site_moments_μB": {"Cu": [0.98, -0.98], "Co": [2.43, -2.43], "O1": [0.24, -0.24], "O2": [0.18, -0.18, 0.09, -0.09]}, "list_of_orders": [{"order": "the ground state's order (spins opposed in none of the Cu–Cu pairs at 2.92 Å, 3/4 of the Co–Cu pairs at 3.38 Å and all at 3.41 Å)", "energy_meV_per_magnetic_atom": -41}, {"order": "Co opposed to Cu (spins opposed in none of the Cu–Cu pairs at 2.92 Å, all of the Co–Cu pairs at 3.38 Å and all at 3.41 Å)", "energy_meV_per_magnetic_atom": -40}, {"order": "spins opposed in none of the Cu–Cu pairs at 2.92 Å, half of the Co–Cu pairs at 3.38 Å and all at 3.41 Å", "energy_meV_per_magnetic_atom": -39}, {"order": "spins opposed in all of the Cu–Cu pairs at 2.92 Å, half of the Co–Cu pairs at 3.38 Å and half at 3.41 Å", "energy_meV_per_magnetic_atom": -11.3}, {"order": "parallel spins", "energy_meV_per_magnetic_atom": 0}]}, "ground_state": {"method": "r²SCAN+U", "program": "dft", "energy_above_hull_meV_per_atom": 18}, "notes_on_the_results": {"notes": ["By their coarse meshes of k-points, the list's energies can be several meV off.", "One compound that might be among its lowest competing phases, Cu₅Co₁₉O₃₂ (structure by analogy, space group R3m, with 56 atoms in its primitive cell), went uncalculated, so the energy above the hull may be too low.", "The magnetic order is undecided, since the lowest states are too close to rank with confidence. One of them has a net moment of 1.0 μB per formula unit, and the values are for another. Spins are parallel out to 2.92 Å, and opposed in 3/4 of the Co–Cu pairs at 3.38 Å and in all at 3.41 Å.", "This is the lowest state found from 34 collinear starts. The list's distances and energies, per Cu or Co atom, are from rougher runs with fewer k-points, on the structure relaxed from parallel spins. With the two compared states relaxed and with the full k-points, this state lies 43 meV per Cu or Co atom below parallel spins. The gap depends on the order: in r²SCAN+U and on the same k-points, another state, with a net moment of 1.0 μB per formula unit, has a gap that is 0.24 eV narrower. The list leaves out further states, from −32 up.", "The electrons with a U may settle in several states, and this is the lowest that a search found in this cell.", "The crystal has moments on Cu, which has no U, and in our tests on such compounds the gap in r²SCAN+U was typically a third of HSE06's."]}}